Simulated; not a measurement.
{"formula": "Cu3Sn", "space_group": "Cmcm", "property": "relaxed structure and ground state", "method": {"name": "revPBE+D3", "program": "dft", "in_general": "The crystal is relaxed with density functional theory in a plane-wave PAW code, using revPBE+D3, with spin. That is revPBE, a GGA functional, with the D3(BJ) correction for dispersion forces. DFT starts from a learned potential's guess (PET-MAD or PET-OMat) where that lies near the starting structure, and from the starting structure too where the guess goes far. A few collinear magnetic orders are tried wherever a moment survives, and the relaxation keeps the starting symmetry unless such an order lowers it. All this is at 0 K, for perfectly ordered crystals, without zero-point energy, spin–orbit coupling or a Hubbard U."}, "structure": {"cell": {"a": 5.401, "b": 46.971, "c": 4.251}, "sites": [["Cu", "4c", 0, 0.0308, 0.25], ["Cu", "4c", 0, 0.1302, 0.25], ["Cu", "4c", 0, 0.2304, 0.25], ["Cu", "4c", 0, 0.3306, 0.25], ["Cu", "4c", 0, 0.4312, 0.25], ["Cu", "8g", 0.2398, 0.9842, 0.25], ["Cu", "8g", 0.2462, 0.5842, 0.25], ["Cu", "8g", 0.2481, 0.6843, 0.25], ["Cu", "8g", 0.2486, 0.7843, 0.25], ["Cu", "8g", 0.2501, 0.8843, 0.25], ["Sn", "4c", 0, 0.5339, 0.25], ["Sn", "4c", 0, 0.6343, 0.25], ["Sn", "4c", 0, 0.7343, 0.25], ["Sn", "4c", 0, 0.8343, 0.25], ["Sn", "4c", 0, 0.9336, 0.25]], "relaxed_in": "revPBE+D3", "starting_structure": "a measured one from the Crystallography Open Database", "before_relaxation": {"space_group": "Cmcm", "cell": {"a": 5.52, "b": 47.79, "c": 4.333}, "sites": [["Cu", "4c", 0, 0.0309, 0.25], ["Cu", "4c", 0, 0.1304, 0.25], ["Cu", "4c", 0, 0.2308, 0.25], ["Cu", "4c", 0, 0.3308, 0.25], ["Cu", "4c", 0, 0.4314, 0.25], ["Cu", "8g", 0.2385, 0.984, 0.25], ["Cu", "8g", 0.2466, 0.5841, 0.25], ["Cu", "8g", 0.2474, 0.6843, 0.25], ["Cu", "8g", 0.248, 0.784, 0.25], ["Cu", "8g", 0.2489, 0.8838, 0.25], ["Sn", "4c", 0, 0.5338, 0.25], ["Sn", "4c", 0, 0.6338, 0.25], ["Sn", "4c", 0, 0.7339, 0.25], ["Sn", "4c", 0, 0.8337, 0.25], ["Sn", "4c", 0, 0.9332, 0.25]]}}, "values": {"volume_Å3_per_atom": 13.48, "density_g_per_cm3": 9.53, "formation_energy_eV_per_atom": 0.001, "band_gap_eV": 0.0, "magnetic_order": "none"}, "measured": ["Measured at 293 K: a = 5.520 Å, b = 47.790 Å and c = 4.333 Å (Müller and Lidin, Acta Crystallographica B, 2014; COD 2310774). The relaxed volume is 5.7% smaller. In the measured cell, the relaxed fractional coordinates put every atom within 0.03 Å of its measured place."], "notes_on_the_results": {"notes": ["Relaxed Cu₃Sn: space group Cmcm, 40 atoms in the primitive cell, 13.48 Å³ per atom, 9.53 g/cm³", "Neighbours: Cu1, Cu2, Cu3, Cu4, Cu5, Cu6, Cu7, Cu8, Cu9 and Cu10 have 8 Cu at 2.55 to 2.88 Å and 4 Sn at 2.66 to 2.73 Å [anticuboctahedron]. Sn1, Sn2, Sn3, Sn4 and Sn5 have 12 Cu at 2.66 to 2.73 Å [anticuboctahedron]. The shortest Sn–Sn distance is 3.74 Å.", "Formation energy: 0.001 eV per atom, from fcc Cu (space group Fm-3m) and white Sn (space group I4_1/amd; revPBE+D3 puts this form 96 meV per atom lower than grey Sn).", "Magnetism: no moments. No lower state came from starting with parallel spins.", "Band gap (revPBE+D3): none, so it is a metal. The density of states at the Fermi level, averaged over about 0.1 eV, is 0.24 per eV per atom."]}, "run_times": {"this_calculation": ["The learned potential PET-MAD, first guess at the structure, which DFT may not use (40 atoms): 15 s on 4 vCPUs (Intel Xeon).", "revPBE+D3 single point, 2 runs (40 atoms): 42 s (56 k-points, light settings) and 87 s (30 k-points, spin-polarised) on 4 vCPUs (AMD EPYC).", "revPBE+D3 single point, 3 runs (40 atoms): from 29 s (56 k-points, spin-polarised, light settings) to 47 s (196 k-points) on 16 vCPUs, summing to 2.0 min.", "revPBE+D3 relaxation (40 atoms, 70 k-points, 6 steps): 61 s on 16 vCPUs (Intel Xeon).", "revPBE+D3 single point with band energies (40 atoms, 90 k-points, bands at 102 k-points): 58 s on 16 vCPUs (AMD EPYC).", "s-dftd3, D3 dispersion energies at several volumes (40 atoms): 1 s on 4 vCPUs (AMD EPYC).", "Together these used 73 vCPU-minutes."]}}